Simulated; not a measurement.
{"formula": "MgAl3SiO6(BO3)", "space_group": "Pnma", "property": "phonon spectrum", "method": {"name": "harmonic phonons by finite displacements in r²SCAN", "program": "The DFT code for the forces and phonopy 4.13 for the interpolation, with our own scripts for the force constants and sums", "known_error": "In our tests of r²SCAN on insulators without moments, the highest optical frequency at Γ, without any longitudinal shift, was typically 1.3% from the measured one (91 crystals) and the entropy at 298 K 1.2% (62), with nine in ten within about 6 and 4%, but one soft polar mode was 30% too low."}, "notes": ["The force constants are from frozen waves at 8 distinct wavevectors, on a superlattice that is at least 11 Å across.", "The LO–TO splitting is from Born charges and ε∞ found by perturbation theory with r²SCAN.", "The optical frequencies at Γ are without the shift of the longitudinal modes.", "The sums over the modes are given whether or not the crystal survives to each temperature, and leave out anharmonicity and thermal expansion.", "An instability between the calculated wavevectors could be missed, as could a weak one to a uniform strain.", "The Debye temperature is that of a Debye spectrum with the same mean frequency, and can lie far from the usual one, which rests on the sound waves.", "The dispersion's lines are in the reciprocal axes of the conventional cell, and run from Γ up to the wave that doubles the primitive cell. A point with * is interpolated, which is least sure for the lowest branches, and can make a real mode imaginary. At ζ = 0 the longitudinal modes have their shift for that direction. Only the lowest and the highest modes are listed, and … stands for the rest.", "Wavevectors q are in the reciprocal axes of the conventional cell.", "The remaining notes are on the crystal's structure and ground state.", "The gap in r²SCAN is typically 20 to 30% too narrow, by our tests."], "structure": {"cell": {"a": 10.966, "b": 5.762, "c": 10.337}, "sites": [["Mg", "4c", 0.2186, 0.25, 0.0923], ["Al", "4a", 0, 0, 0], ["Al", "4b", 0, 0, 0.5], ["Al", "4c", 0.4476, 0.25, 0.2262], ["Si", "4c", 0.2632, 0.25, 0.4338], ["B", "4c", 0.4992, 0.25, 0.7511], ["O", "4c", 0.0031, 0.25, 0.8789], ["O", "4c", 0.0224, 0.25, 0.1187], ["O", "4c", 0.1197, 0.25, 0.4746], ["O", "4c", 0.2877, 0.25, 0.2752], ["O", "4c", 0.3995, 0.25, 0.047], ["O", "8d", 0.0015, 0.5452, 0.3193], ["O", "8d", 0.1709, 0.5222, 0.9925]], "relaxed_in": "r²SCAN", "starting_structure": "a calculated one from the Materials Project"}, "values": {"has_imaginary_modes": false, "highest_frequency_cm-1": 1479, "optical_frequencies_at_gamma_cm-1": [109, 114, 121, 129, 133, 149, 162, 162, 163, 166, 179, 194, 197, 203, 204, 212, 214, 214, 217, 221, 231, 242, 243, 244, 251, 261, 266, 267, 269, 269, 270, 278, 278, 280, 281, 291, 293, 298, 301, 303, 305, 307, 312, 314, 324, 327, 331, 338, 340, 340, 345, 347, 358, 362, 364, 364, 373, 376, 376, 377, 381, 385, 388, 399, 413, 414, 416, 423, 423, 427, 427, 435, 441, 444, 445, 445, 447, 454, 458, 463, 469, 474, 478, 482, 488, 493, 493, 505, 510, 512, 514, 514, 515, 517, 526, 526, 531, 531, 532, 542, 544, 546, 548, 548, 552, 553, 564, 565, 571, 572, 578, 580, 582, 582, 591, 596, 599, 602, 609, 613, 618, 618, 622, 630, 632, 636, 645, 658, 665, 667, 679, 681, 684, 686, 694, 697, 716, 729, 732, 739, 744, 744, 762, 762, 763, 765, 766, 790, 795, 866, 877, 895, 907, 949, 955, 957, 965, 981, 982, 986, 986, 986, 997, 999, 1032, 1046, 1052, 1058, 1060, 1314, 1315, 1315, 1316, 1415, 1416, 1443, 1469], "highest_longitudinal_frequency_at_gamma_cm-1": 1479, "frequencies_at_zone_boundary_cm-1": {"q = (1/2, 0, 0)": [66, 66, 71, 71, 125, 125, 151, 151, 156, 156, 165, 165, 170, 170, 177, 177, 188, 188, 218, 218, 224, 224, 224, 224, 242, 242, 247, 247, 261, 261, 264, 264, 264, 264, 268, 268, 284, 284, 289, 289, 301, 301, 305, 305, 312, 312, 324, 324, 334, 334, 336, 336, 345, 345, 352, 352, 357, 357, 381, 381, 382, 382, 386, 386, 395, 395, 402, 402, 414, 414, 421, 421, 425, 425, 431, 431, 441, 441, 448, 448, 460, 460, 467, 467, 478, 478, 479, 479, 497, 497, 501, 501, 512, 512, 513, 513, 528, 528, 531, 531, 533, 533, 543, 543, 547, 547, 557, 557, 567, 567, 574, 574, 580, 580, 583, 583, 584, 584, 600, 600, 612, 612, 614, 614, 619, 619, 638, 638, 642, 642, 660, 660, 679, 679, 685, 685, 690, 690, 721, 721, 734, 734, 744, 744, 762, 762, 762, 762, 769, 769, 800, 800, 872, 872, 901, 901, 951, 951, 967, 967, 982, 982, 986, 986, 992, 992, 1037, 1037, 1050, 1050, 1062, 1062, 1314, 1314, 1316, 1316, 1415, 1415, 1455, 1455], "q = (0, 0, 1/2)": [69, 69, 100, 100, 123, 123, 153, 153, 161, 161, 166, 166, 174, 174, 178, 178, 208, 208, 209, 209, 212, 212, 230, 230, 240, 240, 244, 244, 247, 247, 261, 261, 270, 270, 270, 270, 283, 283, 292, 292, 297, 297, 306, 306, 311, 311, 314, 314, 328, 328, 332, 332, 342, 342, 351, 351, 369, 369, 374, 374, 377, 377, 384, 384, 389, 389, 394, 394, 397, 397, 404, 404, 424, 424, 444, 444, 456, 456, 466, 466, 467, 467, 473, 473, 478, 478, 495, 495, 498, 498, 502, 502, 509, 509, 520, 520, 522, 522, 534, 534, 534, 534, 539, 539, 545, 545, 560, 560, 564, 564, 568, 568, 572, 572, 582, 582, 599, 599, 600, 600, 611, 611, 613, 613, 619, 619, 634, 634, 636, 636, 663, 663, 675, 675, 688, 688, 693, 693, 718, 718, 731, 731, 744, 744, 761, 761, 762, 762, 771, 771, 782, 782, 887, 887, 906, 906, 954, 954, 969, 969, 982, 982, 986, 986, 995, 995, 1016, 1016, 1052, 1052, 1054, 1054, 1314, 1314, 1315, 1315, 1432, 1432, 1474, 1474], "q = (1/2, 0, 1/2)": [116, 116, 116, 116, 120, 120, 129, 129, 165, 165, 169, 169, 174, 174, 183, 183, 185, 185, 209, 209, 214, 214, 231, 231, 242, 242, 243, 243, 248, 248, 257, 257, 270, 270, 271, 271, 275, 275, 292, 292, 301, 301, 310, 310, 311, 311, 314, 314, 324, 324, 333, 333, 337, 337, 348, 348, 361, 361, 365, 365, 384, 384, 387, 387, 399, 399, 402, 402, 416, 416, 420, 420, 422, 422, 426, 426, 439, 439, 467, 467, 468, 468, 475, 475, 480, 480, 485, 485, 496, 496, 498, 498, 503, 503, 520, 520, 523, 523, 536, 536, 542, 542, 551, 551, 558, 558, 560, 560, 561, 561, 563, 563, 573, 573, 578, 578, 582, 582, 594, 594, 614, 614, 617, 617, 633, 633, 635, 635, 637, 637, 668, 668, 673, 673, 690, 690, 701, 701, 705, 705, 735, 735, 744, 744, 757, 757, 762, 762, 776, 776, 780, 780, 890, 890, 899, 899, 952, 952, 967, 967, 982, 982, 986, 986, 1009, 1009, 1012, 1012, 1052, 1052, 1054, 1054, 1314, 1314, 1315, 1315, 1444, 1444, 1449, 1449], "q = (0, 1/2, 0)": [131, 131, 144, 144, 160, 160, 161, 161, 172, 172, 174, 174, 185, 185, 195, 195, 197, 197, 207, 207, 237, 237, 241, 241, 248, 248, 250, 250, 258, 258, 274, 274, 276, 276, 276, 276, 288, 288, 302, 302, 314, 314, 314, 314, 327, 327, 334, 334, 334, 334, 352, 352, 358, 358, 361, 361, 368, 368, 375, 375, 381, 381, 384, 384, 394, 394, 402, 402, 410, 410, 412, 412, 420, 420, 426, 426, 450, 450, 457, 457, 461, 461, 472, 472, 474, 474, 486, 486, 486, 486, 491, 491, 495, 495, 503, 503, 514, 514, 517, 517, 522, 522, 527, 527, 529, 529, 537, 537, 562, 562, 563, 563, 568, 568, 579, 579, 594, 594, 604, 604, 614, 614, 629, 629, 634, 634, 637, 637, 666, 666, 673, 673, 684, 684, 686, 686, 690, 690, 700, 700, 729, 729, 736, 736, 754, 754, 754, 754, 762, 762, 766, 766, 881, 881, 882, 882, 952, 952, 953, 953, 983, 983, 985, 985, 1024, 1024, 1028, 1028, 1053, 1053, 1056, 1056, 1348, 1348, 1367, 1367, 1419, 1419, 1423, 1423], "q = (0, 1/2, 1/2)": [131, 131, 134, 134, 154, 154, 159, 159, 160, 160, 176, 176, 177, 177, 191, 191, 216, 216, 227, 227, 234, 234, 245, 245, 246, 246, 249, 249, 269, 269, 272, 272, 279, 279, 280, 280, 285, 285, 292, 292, 300, 300, 306, 306, 314, 314, 352, 352, 353, 353, 354, 354, 361, 361, 371, 371, 371, 371, 377, 377, 379, 379, 387, 387, 391, 391, 398, 398, 410, 410, 412, 412, 414, 414, 426, 426, 442, 442, 442, 442, 455, 455, 463, 463, 466, 466, 472, 472, 475, 475, 501, 501, 502, 502, 510, 510, 514, 514, 517, 517, 523, 523, 527, 527, 539, 539, 558, 558, 563, 563, 566, 566, 578, 578, 586, 586, 592, 592, 603, 603, 611, 611, 626, 626, 628, 628, 651, 651, 662, 662, 671, 671, 674, 674, 676, 676, 687, 687, 697, 697, 719, 719, 722, 722, 760, 760, 764, 764, 768, 768, 771, 771, 881, 881, 884, 884, 951, 951, 953, 953, 983, 983, 986, 986, 1024, 1024, 1030, 1030, 1053, 1053, 1056, 1056, 1347, 1347, 1358, 1358, 1420, 1420, 1431, 1431], "q = (1/2, 1/2, 1/2)": [136, 136, 136, 136, 159, 159, 159, 159, 168, 168, 168, 168, 185, 185, 185, 185, 220, 220, 220, 220, 236, 236, 236, 236, 242, 242, 242, 242, 268, 268, 268, 268, 286, 286, 286, 286, 292, 292, 292, 292, 313, 313, 313, 313, 320, 320, 320, 320, 354, 354, 354, 354, 369, 369, 369, 369, 376, 376, 376, 376, 381, 381, 381, 381, 397, 397, 397, 397, 402, 402, 402, 402, 421, 421, 421, 421, 450, 450, 450, 450, 453, 453, 453, 453, 465, 465, 465, 465, 483, 483, 483, 483, 509, 509, 509, 509, 519, 519, 519, 519, 526, 526, 526, 526, 550, 550, 550, 550, 564, 564, 564, 564, 588, 588, 588, 588, 598, 598, 598, 598, 614, 614, 614, 614, 646, 646, 646, 646, 658, 658, 658, 658, 677, 677, 677, 677, 692, 692, 692, 692, 720, 720, 720, 720, 762, 762, 762, 762, 771, 771, 771, 771, 882, 882, 882, 882, 952, 952, 952, 952, 983, 983, 983, 983, 1028, 1028, 1028, 1028, 1055, 1055, 1055, 1055, 1353, 1353, 1353, 1353, 1425, 1425, 1425, 1425], "q = (1/2, 1/2, 0)": [139, 139, 139, 139, 158, 158, 158, 158, 174, 174, 174, 174, 192, 192, 192, 192, 210, 210, 210, 210, 231, 231, 231, 231, 245, 245, 245, 245, 263, 263, 263, 263, 275, 275, 275, 275, 305, 305, 305, 305, 316, 316, 316, 316, 329, 329, 329, 329, 343, 343, 343, 343, 358, 358, 358, 358, 375, 375, 375, 375, 379, 379, 379, 379, 391, 391, 391, 391, 414, 414, 414, 414, 421, 421, 421, 421, 456, 456, 456, 456, 467, 467, 467, 467, 479, 479, 479, 479, 486, 486, 486, 486, 495, 495, 495, 495, 519, 519, 519, 519, 524, 524, 524, 524, 537, 537, 537, 537, 563, 563, 563, 563, 582, 582, 582, 582, 599, 599, 599, 599, 618, 618, 618, 618, 638, 638, 638, 638, 660, 660, 660, 660, 685, 685, 685, 685, 698, 698, 698, 698, 733, 733, 733, 733, 754, 754, 754, 754, 765, 765, 765, 765, 881, 881, 881, 881, 952, 952, 952, 952, 983, 983, 983, 983, 1026, 1026, 1026, 1026, 1054, 1054, 1054, 1054, 1357, 1357, 1357, 1357, 1421, 1421, 1421, 1421]}, "dispersion_cm-1": {"(ζ, 0, 0)": {"ζ = 0": [0, 0, 0, 109, 114, 121, 129, 133, 149, 162, 162, 163, 166, 179, 194, 200, 203, "…", 1316, 1415, 1416, 1443, 1469], "ζ = 1/4*": [34, 36, 69, 97, 100, 125, 137, 149, 151, 157, 161, 167, 171, 174, 186, "…", 1316, 1415, 1416, 1447, 1465], "ζ = 1/2": [66, 66, 71, 71, 125, 125, 151, 151, 156, 156, 165, 165, 170, 170, 177, 177, 188, 188, 218, 218, 224, 224, 224, 224, 242, 242, 247, 247, 261, 261, 264, 264, "…", 1062, 1062, 1314, 1314, 1315, 1315, 1415, 1415, 1455, 1455]}, "(0, ζ, 0)": {"ζ = 0": [0, 0, 0, 109, 114, 121, 129, 133, 149, 162, 162, 163, 166, 179, 194, 197, 203, "…", 1384, 1415, 1416, 1443, 1469], "ζ = 1/4*": [69, 89, 124, 129, 142, 143, 148, 151, 155, 159, 168, 177, 181, 190, 191, "…", 1381, 1414, 1415, 1434, 1451], "ζ = 1/2": [131, 131, 144, 144, 160, 160, 161, 161, 172, 172, 174, 174, 185, 185, 195, 195, 197, 197, 207, 207, 237, 237, 241, 241, 248, 248, 250, 250, 258, 258, "…", 1056, 1056, 1348, 1348, 1367, 1367, 1419, 1419, 1423, 1423]}, "(0, 0, ζ)": {"ζ = 0": [0, 0, 0, 109, 114, 121, 129, 133, 149, 162, 162, 163, 166, 179, 194, 197, 203, "…", 1316, 1416, 1443, 1469, 1479], "ζ = 1/4*": [36, 52, 85, 99, 119, 124, 127, 145, 155, 160, 165, 165, 167, 185, 186, "…", 1316, 1421, 1441, 1470, 1477], "ζ = 1/2": [69, 69, 100, 100, 123, 123, 153, 153, 161, 161, 166, 166, 174, 174, 178, 178, 208, 208, 209, 209, 212, 212, 230, 230, 240, 240, 244, 244, 247, 247, "…", 1054, 1054, 1314, 1314, 1315, 1315, 1432, 1432, 1474, 1474]}}, "density_of_states": {"bin_width_cm-1": 100, "percent_of_modes": [1, 9, 13, 15, 14, 15, 11, 8, 2, 5, 4, 0, 0, 2, 2]}, "mean_frequency_cm-1": 542, "mean_frequency_by_element_cm-1": {"Mg": 351, "Al": 437, "Si": 605, "B": 944, "O": 546}, "debye_temperature_of_the_mean_frequency_K": 1040, "widest_gap_cm-1": 250, "branch_groups": [{"branches": 152, "range_cm-1": [0, 803], "kinetic_energy_percent": {"O": 59, "Al": 23}}, {"branches": 4, "range_cm-1": [866, 908], "kinetic_energy_percent": {"O": 78, "Si": 18}}, {"branches": 4, "range_cm-1": [949, 974], "kinetic_energy_percent": {"O": 79, "Si": 18}}, {"branches": 12, "range_cm-1": [980, 1064], "kinetic_energy_percent": {"O": 75, "Si": 23}}, {"branches": 4, "range_cm-1": [1314, 1384], "kinetic_energy_percent": {"B": 70, "O": 29}}, {"branches": 4, "range_cm-1": [1414, 1479], "kinetic_energy_percent": {"B": 70, "O": 29}}], "zero_point_energy_meV_per_atom": 100.8, "vibrational_free_energy_meV_per_atom": {"50 K": 101, "100 K": 100, "200 K": 96, "298 K": 87, "600 K": 30, "1000 K": -97}, "vibrational_entropy_J_per_K_mol_atoms": {"50 K": 0.2, "100 K": 1.6, "200 K": 6.3, "298 K": 11.5, "600 K": 24.4, "1000 K": 35.9}, "isochoric_heat_capacity_J_per_K_mol_atoms": {"50 K": 0.8, "100 K": 3.7, "200 K": 10.5, "298 K": 15.1, "600 K": 21.2, "1000 K": 23.4}, "isochoric_specific_heat_at_298_K_J_per_g_K": 0.787, "mean_on_site_force_constant_N_per_m": {"Mg": 204, "Al": 354, "Si": 762, "B": 691, "O": 356}, "rms_displacement_along_one_axis_at_298_K_Å": {"Mg": 0.069, "Al": 0.059, "Si": 0.056, "B": 0.065, "O": 0.072}, "rms_displacement_along_one_axis_at_0_K_Å": {"Mg": 0.048, "Al": 0.042, "Si": 0.039, "B": 0.05, "O": 0.052}, "rms_displacement_by_axis_at_298_K_Å": {"Mg": {"a": 0.068, "b": 0.067, "c": 0.073}, "Al": {"a": 0.065, "b": 0.056, "c": 0.056}, "Si": {"a": 0.053, "b": 0.057, "c": 0.059}, "B": {"a": 0.08, "b": 0.057, "c": 0.055}, "O": {"a": 0.078, "b": 0.067, "c": 0.07}}}, "ground_state": {"method": "r²SCAN", "program": "dft", "energy_above_hull_meV_per_atom": 0, "magnetic_order": "none"}, "notes_on_the_results": {"notes": ["The zone's boundary is listed only where a wave doubles the cell. The softest mode there has 52% of its kinetic energy on O and 27% on Al, and moves the atoms mostly along c."]}, "run_times": {"this_property": ["r²SCAN single point (60 atoms, 16 k-points): 46 s on 4 vCPUs (Intel Xeon).", "r²SCAN single point, 234 runs: from 8 s (60 atoms, 16 k-points) to 95 s (120 atoms, 8 k-points) on 16 vCPUs, summing to 2.3 h.", "r²SCAN DFPT permittivity and Born charges with their ground state (60 atoms, 16 k-points, further k-points of its own for the field's response): 77 s on 16 vCPUs (Intel Xeon).", "phonopy, phonon spectrum and thermal properties from given force constants (60 atoms): 13 s on 4 vCPUs (AMD EPYC).", "phonopy, phonon density of states from given force constants (60 atoms): 5 s on 4 vCPUs (AMD EPYC).", "phonopy, phonon dispersion from given force constants (60 atoms): 3 s on 4 vCPUs (AMD EPYC).", "Together these used 37 vCPU-hours."]}}